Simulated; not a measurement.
{"material": "Ccce AuSn₄(010) on Pm-3m Pd₃Sn(100)", "family": "joints between two conductors", "design": {"substrate": "Pd3Sn", "film": "AuSn4", "fit": 1}, "method": "One abrupt interface between two stoichiometric slabs in vacuum, at 0 K, with the film strained to the substrate. Indices are on the axes of each space group's standard setting. Each crystal was relaxed beforehand in r²SCAN+rVV10 in VASP. The learned potential PET-MAD ranked its faces and endings, and with D3 chose the arrangement, and but for magnetic metals and some other magnets set the film's thinning and inner displacements and each slab's far face, which DFT holds as they are. r²SCAN+rVV10 in our DFT code (PAW, 480 eV, dipole correction) relaxed up to 6 Å on each side of the interface, and the same atoms of each slab alone, for up to three pairs of endings. The values are those of the pair with the highest work of separation less the cost of its two cuts, which is the potential's less what the bare slabs gain in DFT.", "check_against_measurements": {"summary": "The works were compared with published values for 30 pairs. The 6 pairs of solid elements, whose values rest on estimated surface energies, were 0.27 J/m² off (root mean square), but the 24 of a metal on a carbide, nitride or boride, mostly measured as liquid drops and then raised by 28% (the median by which the solid metals' calculated surface energies exceed their liquids' measured surface tensions), were 1.3 J/m² too high on average, and their differences hardly beat predicting none (1.15 against 1.26 J/m²). The work functions of 41 faces, nearly all of elements, were 0.31 eV off, and 0.11 eV too low on average. Works between other compounds, and the distance, are unchecked. About a fifth of the library was added after this comparison: most of its magnets, ordered alloys and semimetals, every crystal of over 24 atoms, and those with Pr, Nd or a noble gas.", "properties": {"work of separation": {"bar": "missed, with an error in a change of 1.18 J/m², against a bar of 0.45 and 1.44 for predicting no change", "least_change_taken_as_resolved": "1.45 J/m²"}, "contact potential": {"bar": "missed, with an error in a change of 0.41 eV, against a bar of 0.30 and 0.82 for predicting no change", "least_change_taken_as_resolved": "0.45 eV"}}}, "warnings": ["Nothing tests how far the two crystals would react in time, or whether this interface could be grown. Other faces, endings or oxygen contents can give very different values."], "caution": "Some of these results are doubtful; see the notes after them.", "substrate": {"formula": "Pd3Sn", "space_group": "Pm-3m", "lattice_lengths_A": [3.993, 3.993, 3.993], "face": "(100)", "cells_in_the_ending": 1, "outer_planes_before_relaxing": "Pd₂, PdSn at 2.0 Å", "on_the_relaxed_bare_face": "each element's outermost atom lies at a depth of 0.0 Å for Pd and 1.8 Å for Sn", "bare_work_function_eV": 5.0}, "film": {"formula": "AuSn4", "space_group": "Ccce", "lattice_lengths_A": [6.533, 11.803, 6.516], "face": "(010)", "cells_in_the_ending": 1, "outer_planes_before_relaxing": "Au, Sn₄ at 1.5 Å (the cut goes through a plane of Au₂, and leaves it partly filled, with Au)", "on_the_relaxed_bare_face": "each element's outermost atom lies at a depth of 0.0 Å for Au and 0.5 Å for Sn", "note": "The lattice lengths are the unstrained crystal's, and the bare levels the strained film's.", "bare_work_function_eV": 4.13}, "fit": "2 cells of AuSn₄(010) on 5 of Pd₃Sn(100), with [10-1] along [012], in 79.7 Å² and 100 atoms; the film is strained by −3.1% and −3.4% in the plane and +3.7% along its normal", "values": {"work_of_separation_J_per_m2": 2.95, "shortest_distance_across_A": 2.66, "contact_potential_eV": -0.87}, "standard_errors": {}, "definitions": {"work_of_separation_J_per_m2": "The energy to part the interface into two relaxed slabs, with the film still strained.", "shortest_distance_across_A": "The shortest distance between an atom of the substrate and one of the film.", "contact_potential_eV": "The film's work function less the substrate's, on the bare faces that join."}, "search": ["the learned potential PET-MAD, with D3's dispersion, relaxed 32 placings of 2 pairs of endings, and has a work of separation of 3.10 J/m² for this one", "Pd₃Sn ends, before relaxing and in one cell of its face, in Pd₂, PdSn at 2.0 Å", "AuSn₄ ends, before relaxing and in one cell of its face, in Au, Sn₄ at 1.5 Å (the cut goes through a plane of Au₂, and leaves it partly filled, with Au)"], "other_endings": [], "bonding": "shortest distance across 2.66 Å (Sn–Pd, the film's atom first); contacts within 1.17 times their covalent radii and 0.7 Å of both atoms' shortest: Sn–Pd 37.6 per nm² at 2.66–3.14 Å, Au–Pd 5.0 per nm² at 2.92–2.97 Å", "structure": {"cell_A": [[3.993, 7.986, 0.0], [-7.986, 3.993, 0.0], [0.0, 0.0, 35.84]], "symbols": "Pd Sn Pd Pd Pd Sn Pd Pd Pd Sn Pd Pd Pd Sn Pd Pd Pd Sn Pd Pd Pd Sn Pd Pd Pd Sn Pd Pd Pd Sn Pd Pd Pd Sn Pd Pd Pd Sn Pd Pd Pd Sn Pd Pd Pd Sn Pd Pd Pd Sn Pd Pd Pd Sn Pd Pd Pd Sn Pd Pd Au Sn Sn Sn Sn Sn Sn Sn Sn Au Au Sn Sn Sn Sn Sn Sn Sn Sn Au Au Sn Sn Sn Sn Sn Sn Sn Sn Au Au Sn Sn Sn Sn Sn Sn Sn Sn Au", "substrate_atoms": 60, "positions_from_the_learned_potential_A": [[-2.0, 5.99, 7.08], [-3.99, 3.99, 7.11], [-3.99, 5.99, 9.04], [-2.0, 3.99, 9.04], [-2.0, 5.99, 11.03], [-3.99, 3.99, 11.06], [-3.99, 5.98, 13.01], [-1.99, 4.0, 13.02], [-2.01, 5.98, 15.02], [-3.99, 4.0, 15.03], [-4.0, 5.98, 17.1], [-2.0, 4.0, 17.06], [-2.0, 9.98, 7.08], [-3.99, 7.99, 7.11], [-3.99, 9.98, 9.04], [-2.0, 7.99, 9.04], [-2.0, 9.98, 11.03], [-3.99, 7.99, 11.06], [-3.99, 9.98, 13.04], [-2.0, 7.98, 13.02], [-1.94, 9.96, 15.0], [-3.99, 7.97, 15.02], [-3.99, 9.96, 16.93], [-2.0, 7.98, 17.05], [-5.99, 5.99, 7.08], [-0.0, 0.0, 7.11], [-0.0, 2.0, 9.04], [-5.99, 3.99, 9.04], [-5.99, 5.99, 11.03], [3.99, 7.99, 11.06], [-0.0, 2.0, 13.04], [-5.99, 3.99, 13.04], [-5.95, 6.04, 14.99], [-7.98, 3.99, 15.0], [-0.01, 2.01, 16.94], [-5.98, 4.02, 16.95], [2.0, 5.99, 7.08], [-0.0, 3.99, 7.11], [-0.0, 5.99, 9.04], [2.0, 3.99, 9.04], [1.99, 5.99, 11.03], [-0.0, 3.99, 11.06], [-0.01, 6.0, 13.02], [1.99, 3.99, 13.0], [1.96, 5.94, 14.99], [-0.01, 4.0, 15.02], [0.0, 6.02, 17.06], [1.99, 3.99, 17.1], [-2.0, 2.0, 7.08], [-0.0, 7.99, 7.11], [-3.99, 2.0, 9.04], [2.0, 7.99, 9.04], [-2.0, 2.0, 11.03], [-0.0, 7.99, 11.06], [-0.0, 9.98, 13.0], [2.0, 7.99, 13.04], [-2.05, 2.03, 15.0], [-0.0, 7.99, 15.02], [-0.0, 9.98, 17.11], [2.0, 7.97, 16.94], [-4.43, 6.99, 28.76], [-2.49, 5.34, 28.08], [1.61, 4.65, 28.09], [-0.78, 2.98, 28.14], [-0.09, 7.01, 28.15], [-3.09, 6.31, 25.32], [-5.78, 7.69, 25.33], [-1.11, 3.63, 25.27], [0.23, 6.37, 25.27], [2.55, 6.0, 23.65], [0.56, 2.0, 23.64], [-1.78, 2.36, 21.95], [0.85, 7.64, 22.01], [-1.77, 5.66, 22.01], [0.95, 4.3, 21.95], [-3.85, 4.04, 19.21], [-0.17, 7.93, 19.15], [-3.94, 7.88, 19.08], [-0.04, 4.16, 19.08], [-2.01, 5.99, 19.27], [1.56, 8.99, 28.76], [3.5, 7.34, 28.08], [-4.38, 2.65, 28.09], [-2.78, 8.96, 28.14], [-6.08, 5.02, 28.15], [2.9, 8.31, 25.32], [0.21, 9.68, 25.33], [-3.1, 9.62, 25.27], [-5.76, 4.38, 25.27], [-3.44, 4.0, 23.65], [-1.44, 7.99, 23.64], [-3.78, 8.34, 22.03], [-5.15, 5.62, 21.93], [-3.74, 11.64, 22.04], [-1.02, 10.3, 21.85], [2.14, 6.1, 18.93], [-6.15, 5.9, 18.94], [-1.91, 1.87, 18.88], [-2.1, 10.15, 18.86], [3.97, 8.0, 19.37]], "relaxed_positions_A": [[-2.0, 5.99, 7.08], [-3.99, 3.99, 7.11], [-3.99, 5.99, 9.04], [-2.0, 3.99, 9.04], [-2.0, 5.99, 11.03], [-3.99, 3.99, 11.06], [-3.98, 5.98, 13.02], [-1.99, 4.01, 13.01], [-1.99, 5.99, 15.05], [-3.98, 4.01, 15.04], [-4.0, 5.92, 17.14], [-1.97, 4.0, 17.1], [-2.0, 9.98, 7.08], [-3.99, 7.99, 7.11], [-3.99, 9.98, 9.04], [-2.0, 7.99, 9.04], [-2.0, 9.98, 11.03], [-3.99, 7.99, 11.06], [-4.0, 9.98, 13.04], [-2.01, 7.97, 13.01], [-1.95, 9.92, 14.97], [-3.99, 7.95, 15.04], [-4.0, 9.98, 16.85], [-2.06, 7.97, 17.11], [-5.99, 5.99, 7.08], [-0.0, 0.0, 7.11], [-0.0, 2.0, 9.04], [-5.99, 3.99, 9.04], [-5.99, 5.99, 11.03], [3.99, 7.99, 11.06], [-0.0, 2.0, 13.04], [-5.98, 4.0, 13.04], [-5.94, 6.07, 14.98], [-7.98, 4.0, 14.95], [0.0, 1.99, 16.9], [-6.02, 4.0, 16.84], [2.0, 5.99, 7.08], [-0.0, 3.99, 7.11], [-0.0, 5.99, 9.04], [2.0, 3.99, 9.04], [1.99, 5.99, 11.03], [-0.0, 3.99, 11.06], [-0.02, 5.99, 13.01], [1.99, 3.99, 12.98], [1.92, 5.91, 14.97], [-0.02, 4.01, 15.06], [-0.02, 6.06, 17.14], [1.99, 3.99, 17.12], [-2.0, 2.0, 7.08], [-0.0, 7.99, 7.11], [-3.99, 2.0, 9.04], [2.0, 7.99, 9.04], [-2.0, 2.0, 11.03], [-0.0, 7.99, 11.06], [-0.0, 9.98, 12.99], [1.98, 7.98, 13.05], [-2.06, 2.07, 14.98], [-0.03, 7.98, 15.04], [-0.03, 9.98, 17.07], [2.02, 7.98, 16.82], [-4.37, 7.03, 28.98], [-2.43, 5.39, 28.3], [1.67, 4.69, 28.3], [-0.72, 3.02, 28.36], [-0.03, 7.05, 28.36], [-3.03, 6.35, 25.53], [-5.72, 7.73, 25.54], [-1.05, 3.68, 25.48], [0.29, 6.42, 25.48], [2.61, 6.04, 23.87], [0.62, 2.05, 23.86], [-1.7, 2.41, 22.12], [0.88, 7.66, 22.18], [-1.74, 5.71, 22.11], [1.0, 4.31, 22.11], [-3.84, 3.95, 19.46], [-0.23, 7.97, 19.32], [-3.98, 7.89, 19.19], [-0.01, 4.11, 19.18], [-2.04, 5.96, 19.3], [1.62, 9.03, 28.98], [3.56, 7.38, 28.3], [-4.32, 2.69, 28.3], [-2.72, 9.01, 28.36], [-6.02, 5.06, 28.36], [2.96, 8.35, 25.53], [0.27, 9.73, 25.54], [-3.04, 9.67, 25.48], [-5.7, 4.42, 25.48], [-3.38, 4.04, 23.87], [-1.38, 8.04, 23.86], [-3.75, 8.36, 22.2], [-5.09, 5.63, 22.18], [-3.67, 11.66, 22.28], [-0.93, 10.35, 22.12], [2.15, 6.17, 18.84], [-6.14, 5.8, 18.88], [-1.93, 1.82, 18.78], [-2.16, 10.2, 18.8], [3.92, 8.03, 19.65]], "largest_force_eV_per_A": 0.036}, "notes_on_the_results": {"warnings": ["The joined cell has rearranged, moving an atom of Au in AuSn₄ by 2.7 Å, and another search could end elsewhere."]}, "run_times": ["structure search with the learned potential PET-MAD and D3 (100 atoms): 237 s on 16 vCPUs (AMD EPYC).", "r²SCAN+rVV10 relaxation of a slab in our DFT code, 3 runs (40 to 100 atoms): 35 to 212 s each on 16 vCPUs (AMD EPYC).", "r²SCAN+rVV10 single point of a slab in our DFT code, 3 runs (40 to 100 atoms): 35 to 355 s each on 16 vCPUs (AMD EPYC, Intel Xeon)."]}